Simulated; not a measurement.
{"formula": "Cu2HfAl", "space_group": "Fm-3m", "property": "electron–phonon coupling and superconductivity", "method": {"name": "Harmonic phonons and their coupling to the electrons by linear response in r²SCAN, without spin–orbit coupling, and then the isotropic Eliashberg equations, with an assumed μ* of 0.13, the conventional value (arXiv:cond-mat/9604124), which we take at the phonons' root mean square energy", "program": "dft", "known_error": "In our tests on 39 superconductors it gave 0.3 to 5.5 times the measured transition temperature, and typically 1.3 times, on 20 its λ was typically 1.5 times the value inferred from experiment, and a few metals that hardly superconduct, or don't, got transitions of up to 12 K."}, "notes": ["The mesh of phonons stands for a supercell 13 Å wide. The electrons' smearing of 0.4 eV, with which the phonons were calculated, can hide a weak charge-density wave. For the sums over the Fermi surface, the phonons and their coupling were interpolated onto a much denser mesh.", "A transition temperature of zero means that none was found down to 0.1 K."], "caution": "Some of these results are doubtful; see the notes after them.", "structure": {"cell": {"a": 6.16}, "sites": [["Cu", "8c", 0.25, 0.25, 0.25], ["Hf", "4a", 0, 0, 0], ["Al", "4b", 0.5, 0.5, 0.5]], "relaxed_in": "r²SCAN", "starting_structure": "a calculated one from the Materials Project"}, "values": {"electron_phonon_coupling_lambda": 0.33, "lambda_by_the_element_that_moves": {"Cu": 0.17, "Hf": 0.12, "Al": 0.04}, "three_lowest_branches_share_of_lambda_percent": 59, "most_strongly_coupled_share_of_the_zone_that_gives_half_of_lambda_percent": 41, "superconducting_temperature_K": 0.0, "superconducting_temperature_at_other_mu_star_K": {"0.10": 0.13, "0.16": 0}, "superconducting_temperature_anisotropic_K": 0.0, "sommerfeld_coefficient_with_phonon_enhancement_mJ_per_K2_per_mol_of_formula_units": 3.6, "states_of_both_spins_at_fermi_level_per_eV_per_atom": 0.29, "plasma_energy_eV": 5.8, "root_mean_square_fermi_speed_1e6_m_per_s": 0.82, "coupling_weighted_logarithmic_mean_phonon_energy_meV": 12, "coupling_weighted_root_mean_square_phonon_energy_meV": 17, "lambda_times_mean_square_phonon_energy_meV2": 93, "phonon_energy_below_which_half_of_lambda_lies_meV": 10, "highest_phonon_energy_meV": 36}, "ground_state": {"method": "r²SCAN", "program": "dft", "energy_above_hull_meV_per_atom": 14, "magnetic_order": "none"}, "notes_on_the_results": {"notes": ["With an eighth of the points on the mesh for the Fermi surface, λ comes out within 1%. The full mesh's density of states is within 3% of the converged one. The phonons' own mesh wasn't refined. The phonons were calculated directly at none of the wavevectors that would double the primitive cell, so an instability there could be missed."]}, "run_times": {"this_property": ["r²SCAN single point (4 atoms, 6×6×6 k-mesh): 3 s on 4 vCPUs (Intel Xeon 6975P-C).", "r²SCAN relaxation, 2 runs (4 atoms): 4 s (9×9×9 k-mesh, 3 steps) and 10 s (15×15×15 k-mesh, 2 steps) on 4 vCPUs.", "r²SCAN DFPT electron–phonon coupling with its ground state, Boltzmann resistivity and Eliashberg equations (4 atoms, 9×9×9 k-mesh, 3×3×3 q-mesh, 22×22×22 fine k- and q-mesh): 6.5 min on 16 vCPUs (AMD EPYC).", "Together these used 1.8 vCPU-hours."]}}